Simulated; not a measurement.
{"formula": "C12H16Br2N4NiO4", "space_group": "P2_1/c", "property": "relaxed structure and formation energy", "method": {"name": "r²SCAN+rVV10", "program": "dft", "known_error": "On molecular and organic crystals with hydrogen in our tests, none with a Hubbard U, it put 14 formation energies 0.1 eV per atom below their measured enthalpies, and made volumes 5% too small, on average. Its competing phases and elements may have used any of our builds. Put on one zero, their energies agreed within 0.13 meV per atom in nine of ten, but about one magnetic run in fifty ended in another state."}, "notes": ["The hull is built from a list of measured and predicted phases of these elements, in the same method. Most of those were relaxed by a learned potential and then loosely by DFT, which in a few left the potential's cell as it was.", "In our tests the cohesive energies of 22 transition metals missed by 0.4 eV per atom on average, and a compound carries its elements' errors in proportion.", "The formation energy leaves out zero-point energy, which matters with so much hydrogen, and in our tests those of compounds rich in N–H bonds lay 0.06 to 0.19 eV per atom below their measured enthalpies.", "The cohesive energy is relative to free atoms, and not to free molecules.", "An organic compound can lie far above the hull and still keep, since its bonds change only over high barriers.", "The groups are judged by their atoms' distances, and leave out bonds to metals.", "A label such as N1 counts that element's sites, in the structure's order.", "Our list of phases has no other structure of this formula, so none was compared.", "Without a U, the gap in r²SCAN+rVV10 of a compound with moments on an open d shell can be several times too narrow.", "r²SCAN+rVV10 can choose the wrong magnetic order, or give one to a crystal that really has none."], "caution": "Some of these results are doubtful; see the notes after them.", "values": {"formation_energy_eV_per_atom": -0.393, "energy_above_hull_meV_per_atom": 144, "cohesive_energy_eV_per_atom": 4.71, "band_gap_eV": 2.33, "gap_is_direct": false, "least_direct_gap_eV": 2.35, "density_g_per_cm3": 2.06, "volume_Å3_per_atom": 10.3, "magnetic_order": "ferromagnetic", "kind_of_order_is_decided_in_this_method": false, "net_moment_μB_per_formula_unit": 2.0, "covalent_groups_of_non_metals_per_formula_unit": {"C6H6N2O": 2, "H2O": 2}, "dimensions_of_bonding": 0, "is_polar": false, "nearest_neighbours_Å": {"H–O": 0.98, "N–H": 1.02, "H–C": 1.08, "C–O": 1.25, "N–C": 1.32, "N–Ni": 2.01, "H–Br": 2.3}, "neighbours": {"N1": "2 C at 1.33 and 1.34 Å (120° apart) and 1 Ni at 2.01 Å", "N2": "2 H at 1.02 Å (118° apart) and 1 C at 1.32 Å", "H1 and H2": "1 O at 0.98 Å, facing 1 Br at 2.30 to 2.38 Å (O–H···Br 169 to 172°)", "H3, H5, H7 and H8": "1 C at 1.08 Å", "H4 and H6": "1 N at 1.02 Å, facing 1 Br at 2.40 to 2.41 Å (N–H···Br 164 to 177°)", "Ni": "2 N at 2.01 Å and 4 O (2 at 2.03 and 2 at 2.11 Å) [NiN₂O₄ octahedron, angles 81 to 99°]", "C1": "1 N at 1.34 Å and 2 C at 1.39 and 1.50 Å", "C2": "1 O at 1.25 Å, 1 N at 1.32 Å (O–C–N 122°) and 1 C at 1.50 Å", "C3, C5 and C6": "1 H at 1.08 Å and 2 C at 1.39 Å (C–C–C 118 to 119°)", "C4": "1 H at 1.08 Å, 1 N at 1.33 Å and 1 C at 1.39 Å (N–C–C 122°)", "O1": "2 H at 0.98 Å (108° apart) and 1 Ni at 2.11 Å", "O2": "1 C at 1.25 Å and 1 Ni at 2.03 Å (C–O–Ni 113°)", "Br": "1 H at 2.30 Å"}, "lowest_mixture_of_other_formulas": [{"formula": "NH4Br", "space_group": "P-43m", "share_of_atoms": 0.308, "formation_energy_eV_per_atom": -0.6, "structure_is_from": "the Materials Project"}, {"formula": "C", "share_of_atoms": 0.282}, {"formula": "(NH4)2CO3·H2O", "space_group": "Pnma", "share_of_atoms": 0.218, "formation_energy_eV_per_atom": -0.855, "structure_is_from": "OQMD"}, {"formula": "NH4CH2O2N", "space_group": "Ibam", "share_of_atoms": 0.141, "formation_energy_eV_per_atom": -0.731, "structure_is_from": "the Materials Project"}, {"formula": "NiO", "space_group": "Fm-3m", "share_of_atoms": 0.051, "formation_energy_eV_per_atom": -1.214, "structure_is_from": "the Materials Project"}], "energy_above_that_mixture_meV_per_atom": 144}, "structure": {"cell": {"a": 6.303, "b": 10.148, "c": 13.466, "beta": 111.08}, "sites": [["N", "4e", 0.2117, 0.1448, 0.0772], ["N", "4e", 0.2634, 0.6351, 0.9991], ["H", "4e", 0.0011, -0.0052, 0.8001], ["H", "4e", 0.1066, 0.1305, 0.853], ["H", "4e", 0.1374, 0.0401, 0.6364], ["H", "4e", 0.2058, 0.5526, 0.9546], ["H", "4e", 0.2542, 0.7255, 0.2723], ["H", "4e", 0.4317, 0.6396, 0.0458], ["H", "4e", 0.4468, 0.5613, 0.7649], ["H", "4e", 0.488, 0.5409, 0.3793], ["Ni", "2a", 0, 0, 0], ["C", "4e", 0.1073, 0.2404, 0.5789], ["C", "4e", 0.1395, 0.7428, 0.9894], ["C", "4e", 0.2241, 0.1322, 0.6355], ["C", "4e", 0.4356, 0.1344, 0.1281], ["C", "4e", 0.4357, 0.7382, 0.3137], ["C", "4e", 0.4564, 0.144, 0.6907], ["O", "4e", 0.0938, 0.0369, 0.8673], ["O", "4e", 0.2223, 0.6532, 0.5378], ["Br", "4e", 0.1717, 0.1396, 0.3444]], "relaxed_in": "r²SCAN+rVV10", "before_relaxation": {"source": "a measured one from the Crystallography Open Database", "space_group": "P2_1/c", "cell": {"a": 6.494, "b": 10.292, "c": 13.914, "beta": 113.19}, "sites": [["N", "4e", 0.2097, 0.146, 0.0787], ["N", "4e", 0.2661, 0.6421, 0.997], ["H", "4e", 0.005, 0.013, 0.813], ["H", "4e", 0.07, 0.117, 0.854], ["H", "4e", 0.1378, 0.055, 0.6318], ["H", "4e", 0.2187, 0.572, 0.9607], ["H", "4e", 0.285, 0.731, 0.276], ["H", "4e", 0.389, 0.646, 0.034], ["H", "4e", 0.4633, 0.572, 0.7723], ["H", "4e", 0.4991, 0.558, 0.3741], ["Ni", "2a", 0, 0, 0], ["C", "4e", 0.1051, 0.241, 0.5791], ["C", "4e", 0.1424, 0.7467, 0.9877], ["C", "4e", 0.2195, 0.1331, 0.6337], ["C", "4e", 0.4322, 0.1383, 0.1305], ["C", "4e", 0.4425, 0.7418, 0.3129], ["C", "4e", 0.4493, 0.1431, 0.6888], ["O", "4e", 0.0755, 0.0429, 0.8687], ["O", "4e", 0.2239, 0.6503, 0.5342], ["Br", "4e", 0.1662, 0.1365, 0.3448]]}}, "measured": ["Measured at 295 K: a = 6.494 Å, b = 10.292 Å, c = 13.914 Å and β = 113.19° (Du et al., Zeitschrift für Kristallographie - New Crystal Structures 220, 539, 2005; COD 8101849). The relaxed volume is 6.0% smaller. In the measured cell, the relaxed fractional coordinates put every atom but H within 0.15 Å of its measured place, and every H within 0.28 Å. A measured place of H is often rough, above all where it was found with X-rays, which hardly see H and put it too near the atom that it is bonded to."], "notes_on_the_results": {"notes": ["DFT reaches this structure both by itself and after a learned potential has taken the relaxation's first steps. No distortion of lower symmetry was looked for, except any that an order of spins or orbitals brings, so the crystal may be unstable against one.", "The lowest orders that were compared lie within 1 meV per magnetic atom of each other, so in this method the crystal would order only below about 10 K, if at all, unless other pairs of spins couple more strongly.", "Its volume ends 6% smaller than in the measured structure from which it began. The calculation leaves out thermal and zero-point expansion.", "The strongest bonds, judged by their lengths, form separate NiC₁₂O₄N₄H₁₆ groups and single Br atoms, and the shortest contact between those is H–Br at 2.30 Å. Between atoms other than H it is O–Br at 3.27 Å.", "The formation energy is relative to N₂ molecules, H₂ molecules, ferromagnetic fcc Ni, graphite, O₂ molecules and solid Br₂.", "The magnetic order is undecided, since the lowest states are too close to rank with confidence.", "The band gap is indirect, from the zone-boundary point k = (0, 0.5, 0) to the zone-boundary point k = (0.5, 0.5, 0). Both edges of the gap belong to the majority spin. The least direct gap within one spin lies at the zone-boundary point k = (0.5, 0.5, 0). Here k is in the reciprocal axes of the conventional cell."]}, "run_times": {"relaxation_and_ground_state": ["The learned potential PET-OMat, first guess at the structure, which DFT may not use (78 atoms): 37 s on 4 vCPUs (AMD EPYC).", "r²SCAN+rVV10 single point, 10 runs: from 6 s (78 atoms, 8 k-points, light settings) to 35 s (156 atoms, 6 k-points, spin-polarised, light settings) on 16 vCPUs, summing to 3.3 min.", "r²SCAN+rVV10 relaxation, 5 runs (78 atoms, spin-polarised): from 24 s (16 k-points, 2 steps) to 1.8 min (12 k-points, 13 steps) on 16 vCPUs, summing to 4.7 min.", "r²SCAN+rVV10 single point with band energies, 2 runs (78 atoms, 48 k-points, spin-polarised): 54 s (bands at 65 k-points) and 1.9 min (bands at 32 k-points) on 16 vCPUs.", "Together these used 2.9 vCPU-hours."]}}